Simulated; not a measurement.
{"formula": "GeVO2", "space_group": "R-3m", "property": "surface energy and work function", "of": {"face": "(1 0 -1 1)", "termination": "half a plane of Ge, with O at 0.29 Å beneath it as cut"}, "method": {"name": "r²SCAN on a slab", "program": "dft", "known_error": "In our r²SCAN tests on four faces of Fe and Ni, work functions were 0.25 to 1.0 eV too low, and Fe's mean surface energy matched measurement; other magnets' are untested."}, "notes": ["The slab was started in the crystal's magnetic order, and no other was tried at the face.", "The surface stress is rough: in our test on one face of a metal, it went from 0.8 to 1.9 N/m with the mesh and the thickness.", "The moments are sizes, for each element's outermost atoms, however deep those lie. Each is within a sphere whose radius is about 0.4 of its atom's shortest bond, so a change in that bond at the face changes the value by that alone.", "The cut leaves half of one plane on each side, and a face that ends in a whole plane can have very different values.", "The cut breaks 10.6 V–O (2.03 Å) and 5.3 Ge–O (2.13 Å) bonds per nm², for the two new faces together.", "The slab's atoms weren't shaken in DFT, so any distortion that orders the orbitals at the face may have been missed. In our tests with a U on six faces whose ions have a choice of orbitals, shaking lowered two surface energies, by 12 and 23%.", "The slab is bare and stoichiometric. A learned potential (PET-OMat) chose its cut and starting positions, from which r²SCAN relaxed it, with its middle held. A reconstruction may have been missed, and no other thickness was tried.", "The remaining notes are on the crystal's structure and ground state.", "Without a U, r²SCAN can turn an insulating oxide or halide with moments into a metal.", "r²SCAN can give a metal moments that are too large, or that the real one lacks, and can choose the wrong order."], "caution": "Some of these results are doubtful; see the notes after them.", "structure": {"cell": {"a": 2.924, "c": 19.268}, "sites": [["Ge", "3a", 0, 0, 0], ["V", "3b", 0, 0, 0.5], ["O", "6c", 0, 0, 0.1108]], "relaxed_in": "r²SCAN", "starting_structure": "a calculated one from the Alexandria database", "slab": {"atoms": 48, "thickness_A": 15.2, "surface_cell": {"a": 5.8, "b": 6.65, "gamma": 77.4}}}, "values": {"surface_energy_J_per_m2": 0.77, "work_function_eV": 4.74, "tensile_surface_stress_averaged_over_directions_N_per_m": 0.2, "outer_atoms_move_out_from_slab_middle_A": {"Ge": -0.47}, "moment_within_spheres_of_topmost_atoms_μB": {"V": 1.15}, "their_moment_within_spheres_in_the_crystal_μB": {"V": 1.39}}, "ground_state": {"method": "r²SCAN", "program": "dft", "energy_above_hull_meV_per_atom": 184, "magnetic_order": "antiferromagnetic"}, "notes_on_the_results": {"notes": ["In r²SCAN+U (U = 1 eV on V) the crystal is a metal. Here it's relaxed and cut without the U, which our slabs keep only for closed shells, or for magnets with a clear gap. The slab's d or f electrons may still have settled in other orbitals than the crystal's, which isn't checked directly.", "Another cut of this face gives 0.85 J/m², as the mean of its two sides.", "The remaining notes are on the crystal's structure and ground state.", "A distortion to a lower symmetry strains the crystal by up to 1.2%, which is averaged out in the structure that is given."]}, "run_times": {"this_property": ["The learned potential PET-OMat, first guess at the structure, which DFT may not use (8 atoms): 8 s on 4 vCPUs (AMD EPYC).", "The learned potential PET-OMat, screening and relaxations of candidate slabs, 3 runs (at most 96 atoms): from 39 s (1 face) to 2.9 min (12 faces) on 16 vCPUs, summing to 4.6 min.", "r²SCAN relaxation in a fixed cell, 2 runs (spin-polarised, cell with vacuum): 61 s (32 atoms, 52 k-points, 6 steps) and 66 s (16 atoms, 104 k-points, 8 steps) on 16 vCPUs (AMD EPYC).", "r²SCAN single point, 4 runs (spin-polarised): from 51 s (8 atoms, 2,299 k-points) to 2.5 min (32 atoms, 114 k-points, cell with vacuum) on 16 vCPUs (AMD EPYC), summing to 5.3 min.", "r²SCAN relaxation in a fixed cell, 3 runs (spin-polarised, cell with vacuum): from 43 s (40 atoms, 42 k-points, 7 steps) to 5.9 min (48 atoms, 42 k-points, 6 steps) on 16 vCPUs, summing to 8.2 min.", "r²SCAN single point, 5 runs (spin-polarised): from 39 s (16 atoms, 1,170 k-points) to 4.7 min (48 atoms, 90 k-points, cell with vacuum) on 16 vCPUs, summing to 11 min.", "r²SCAN single point (40 atoms, 90 k-points, spin-polarised, cell with vacuum): 6 s on one H100 GPU.", "Together these used 8.3 vCPU-hours and 6 s of an H100.", "These runs were for 5 cuts of its faces together."]}}